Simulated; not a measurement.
{"formula": "Zn3As2O6", "space_group": "Pbam", "property": "vacancy", "of": {"defect": "Zn vacancy", "site": ["Zn", "8i", 0.067, 0.2217, 0.2844], "charge": 0}, "method": {"name": "r²SCAN supercell, relaxed in a fixed cell", "program": "dft", "known_error": "In 25 pure metals the vacancy's energy was 0.3 eV from the measured one on average and up to 1.1 eV off, and five vacancies other than O's in compounds with a gap were 0.2 to 1.1 eV too low; no alloy or metallic compound was checked, and of magnetic compounds only two oxides, whose O vacancies were 0.3 and 0.9 eV too high."}, "notes": ["It is in a supercell of 88 atoms that repeats every 9.9 Å.", "In the compound the chemical potential of Zn is at most its element's, and wherever it is lower, the vacancy costs less by as much.", "Only the neutral defect was calculated, though in a crystal with a gap a charged one may cost less.", "An element's sites are numbered in the order in which the structure lists them.", "The remaining notes are on the crystal's structure and ground state.", "The gap in r²SCAN is typically 20 to 30% too narrow, by our tests."], "caution": "Some of these results are doubtful; see the notes after them.", "values": {"formation_energy_with_its_atom_put_in_its_element_eV": 5.48, "the_same_with_no_atom_moved_eV": 6.65, "element_as": "hcp Zn (space group P6_3/mmc)", "change_of_net_moment_muB": 2.0}, "structure": {"cell": {"a": 6.139, "b": 14.375, "c": 7.818}, "sites": [["Zn", "4e", 0, 0, 0.1852], ["Zn", "8i", 0.067, 0.2217, 0.2844], ["As", "4g", 0.0885, 0.6254, 0], ["As", "4h", 0.2268, 0.4017, 0.5], ["O", "4g", 0.1657, 0.0614, 0], ["O", "4h", 0.164, 0.2812, 0.5], ["O", "8i", 0.0863, 0.8957, 0.3261], ["O", "8i", 0.1524, 0.6998, 0.1748]], "relaxed_in": "r²SCAN", "starting_structure": "a measured one from the Crystallography Open Database"}, "ground_state": {"method": "r²SCAN", "program": "dft", "energy_above_hull_meV_per_atom": 0, "magnetic_order": "none"}, "notes_on_the_results": {"notes": ["Of the sites that DFT relaxed, the cheapest is Zn2.", "Relaxing moves the nearest atoms: 4 O by between 0.02 Å inwards and 0.68 Å outwards. The distances that shorten by 0.4 Å or more, to under 3.6 Å, are 1 O–Zn from 2.99 to 2.38 Å, 1 O–Zn from 3.30 to 2.80 Å, 1 As–O from 3.74 to 3.21 Å, 1 As–O from 4.01 to 3.39 Å, 1 O–O from 3.92 to 3.24 Å and 1 O–O from 3.92 to 3.39 Å.", "The crystal's gap in r²SCAN is 3.90 eV, and the vacancy leaves 2.0 empty states in it, about 0.6 eV above the valence band.", "Many real oxides, nitrides and halides trap a hole on one or two anions beside a cation's vacancy, and a functional without exact exchange tends to spread it. So such a vacancy's empty levels may lie much deeper in the gap, and nothing here shows that it is a shallow acceptor.", "A learned potential (PET-OMat) gave DFT its first guesses, and found no other low minimum by pushing the atoms around this vacancy. From the undistorted crystal, DFT reached the same energy. Eight further starting structures for DFT had a new bond between two of the vacancy's anions. Those gave no clearly lower form. Also relaxed: Zn1 from its first guess, 0.32 eV higher (its largest move is O's 0.23 Å); Zn2 from a starting structure with bonded anions, 1.66 eV higher (its largest move is O's 1.10 Å and its shortest new contact is O–O at 1.54 Å); Zn1 from a starting structure with bonded anions, 1.68 eV higher (its largest move is O's 1.16 Å and its shortest new contact is O–O at 1.47 Å); Zn1 from a starting structure with bonded anions, 1.79 eV higher; Zn2 from a starting structure with bonded anions, 1.95 eV higher."]}, "run_times": {"this_property": ["The learned potential PET-OMat, relaxations of a supercell with a vacancy (87 atoms, 2 defect positions): 6.2 min on 16 vCPUs (AMD EPYC).", "r²SCAN relaxation in a fixed cell, 25 runs (4 k-points): from 38 s (87 atoms, 10 steps) to 3.4 min (87 atoms, spin-polarised, 13 steps) on 16 vCPUs (Intel Xeon), summing to 40 min.", "r²SCAN single point, 44 runs: from 16 s (44 atoms, 32 k-points) to 90 s (87 atoms, 16 k-points, spin-polarised) on 16 vCPUs (Intel Xeon), summing to 34 min.", "r²SCAN single point (44 atoms, 8 k-points): 16 s on 4 vCPUs (Intel Xeon).", "Together these used 22 vCPU-hours.", "Its runs, timed or not, include those on the perfect crystal, but not any shared ones behind its element's energy."]}}